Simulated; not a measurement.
{"formula": "CsTlRhF6", "space_group": "P312", "property": "refractive index and optical absorption", "method": {"name": "r²SCAN by independent particles, moved to HSE06's gap, without excitons, local fields, phonons or spin–orbit coupling", "program": "dft", "known_error": "We have no test on magnets, and in our tests on 54 other crystals with direct gaps over 1.2 eV, it missed the refractive index measured below the gap by 3% on average."}, "notes": ["Spin–orbit coupling, which is left out, may change the gap and this spectrum.", "The onsets share the error of HSE06's gap. In our one test on a magnet of a 4d or 5d metal HSE06's gap was about 2 eV wider than the measured one, and in 44 magnetic insulators of 3d metals it missed by 0.7 eV on average.", "The remaining notes are on the crystal's structure and ground state.", "The magnetic orders were compared without spin–orbit coupling, which is strong on Rh, and can change which is lowest.", "r²SCAN can choose the wrong magnetic order, or give one to a crystal that really has none."], "caution": "Some of these results are doubtful; see the notes after them.", "values": {"refractive_index_at_long_wavelengths": 2.75, "electronic_permittivity": 8.17, "refractive_index_at_589_nm": 0.86, "refractive_index_at_589_nm_by_polarisation": {"across c": 0.47, "along c": 1.64}, "birefringence_at_long_wavelengths": 1.657, "birefringence_at_589_nm": 1.171, "abbe_number": null, "onset_of_direct_absorption_at_1_per_μm_eV": 0.97, "onset_above_band_gap_eV": 0.0, "onset_of_direct_absorption_at_10_per_μm_eV": 0.97, "direct_absorption_at_589_nm_per_μm": 1.9, "efficiency_of_an_ideal_solar_cell_0.5_μm_thick_by_direct_absorption_percent": 8.0}, "structure": {"cell": {"a": 6.274, "c": 5.856}, "sites": [["Cs", "1a", 0, 0, 0], ["Tl", "1d", "1/3", "2/3", 0.5], ["Rh", "1f", "2/3", "1/3", 0.5], ["F", "6l", 0.4126, 0.0786, 0.6866]], "relaxed_in": "r²SCAN", "starting_structure": "a calculated one from the Alexandria database"}, "ground_state": {"method": "r²SCAN", "program": "dft", "energy_above_hull_meV_per_atom": 60, "magnetic_order": "antiferromagnetic", "kind_of_order_is_decided_in_this_method": false}, "notes_on_the_results": {"notes": ["Every transition is moved up by 0.61 eV, which makes the least direct gap 0.97 eV, as in HSE06. That is also its band gap.", "The transition across r²SCAN's least direct gap is weak: its Kane energy 2|p|²/m is 0.07 eV, as a mean over polarisations (0.11 across c and 0.00 along c). No transition at that point up to 3.0 eV higher has a mean Kane energy of 1 eV. But absorption is strong just above that gap, so the transition across the least direct gap doesn't describe the edge.", "The polarisations' onsets lie close together: their spread, from where one reaches 1 per μm to where all do, is 0.08 eV.", "Up to 8 eV, the mean ε₂, smoothed by 0.1 eV, has 5 peaks, of which the lowest in energy and the most prominent are 34 at 1.0 eV, 1.8 at 4.2 eV, 3.6 at 6.9 eV and 8.0 at 7.8 eV.", "Light of 589 nm lies above the direct gap, so the index there is the real part of a complex one, which we haven't tested and which can change fast with the wavelength. The mean index rises by 0.7341 from 656 to 486 nm, for an Abbe number of -0.2, which doesn't count, since the crystal absorbs at or near those wavelengths.", "The mean indices, the absorption, its onsets and the efficiency are from n and k averaged over the three principal polarisations, whose permittivities are the eigenvalues of the complex tensor. The electronic permittivity is the mean of those eigenvalues in the static limit, and so needn't be the mean index squared. At 589 nm the three polarisations have indices of 0.47, 0.47 and 1.64, and coefficients 4πk/λ of 2.9, 2.9 and 0.01 per μm. Where the polarisations differ much, a real film or powder can be far from their mean, depending on its grains' size and orientation. Strong transitions at lower photon energies push at least one polarisation's ε₁ near or below zero there. Local fields and those transitions' lifetimes would move and weaken that resonance, so the values at this wavelength are only rough.", "Sunlight (AM1.5G) offers 49.9 mA/cm² above the band gap of 0.97 eV, of which a film 500 nm thick on a mirror, with no reflection at its front, absorbs 13.4. With only the radiative loss of a perfect absorber with that gap, a film's efficiency would be 8.0%. That is as uncertain as the absorption near the edge.", "At photon energies where a polarisation has a negative ε₁ and an ε₂ under 0.05, it reflects light and hardly absorbs it, so its k counts as zero in the absorption, the onsets and the efficiency. That holds for a uniform film, and for these smeared lines, which have no far tails. Lines with tails could absorb much of that light, and so could a film of very fine grains, unless all three ε₁ are negative. Counting that k would raise the efficiency from 8.0 to 24.0%. Part of the solar current comes from photon energies at which a polarisation has a negative ε₁, and a flat face would reflect over 90% of its light. Leaving those k out would lower the efficiency from 8.0 to 5.9%.", "The shift exceeds the gap that it corrects, so the strength of the absorption near the edge is uncertain. Where that absorption is strong, the index is uncertain too, even at long wavelengths. In a magnet one shift for all transitions is crude, and those within an ion's own shell, which colour many such crystals, are missing. With Tl, spin–orbit coupling could lower the edge by anything from almost nothing to about 1.2 eV, and no value from this spectrum is corrected for that. If p, d or f levels of Tl form a band edge, spin–orbit coupling mixes them, which can brighten a weak or forbidden transition, though not one that parity forbids.", "The remaining notes are on the crystal's structure and ground state.", "The magnetic order is undecided, since the lowest states are too close to rank with confidence.", "The gap depends on the order: in r²SCAN and on the same k-points, another state, with a net moment of 1.0 μB per formula unit, has a gap that is 0.08 eV narrower.", "Without a U, the gap in r²SCAN of a compound with moments on an open d shell can be several times too narrow."]}, "run_times": {"this_property": ["HSE06 single point with band energies (18 atoms, 32 k-points, bands at 1 k-point, spin-polarised): 3.4 min on 16 vCPUs (Intel Xeon).", "HSE06 single point with band energies (18 atoms, 32 k-points, bands at 1 k-point, spin-polarised): 96 s on 32 vCPUs (Intel Xeon).", "PBEsol+U single point, 6 runs (18 atoms, 12 k-points, spin-polarised): 8 to 12 s each on 4 vCPUs (Intel Xeon), summing to 57 s.", "PBEsol+U search for the lowest filling of the orbitals (18 atoms, 12 k-points, spin-polarised, light settings): 17 s on 4 vCPUs (Intel Xeon).", "r²SCAN single point with independent-particle optics (18 atoms, 144 k-points, 166 bands, k·p interpolation between the k-points, spin-polarised): 55 s on 16 vCPUs (Intel Xeon).", "r²SCAN single point with independent-particle optics (18 atoms, 144 k-points, 1 k-point for the optics, 33 empty bands, spin-polarised): 41 s on 16 vCPUs (Intel Xeon).", "Together these used 2.3 vCPU-hours."]}}